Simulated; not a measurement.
{"property": "formation energy and charge levels of a defect in a 2D semiconductor or insulator", "host": "monolayer WS₂ (2H) under 4% biaxial tension", "formula": "WS2", "defect": "an adatom of Al", "symbol": "Al_ad", "series": ["Adatoms on monolayer WS₂ under 4% biaxial tension, with what is put in changing", "Al_ad in monolayer WS₂, with the biaxial strain changing"], "method": "Plane-wave PAW DFT in our DFT code, on a free-standing monolayer that repeats only in its plane, with no symmetry and no vibrations. r²SCAN+rVV10 made 90 rough relaxations in a cell of 48 sites at one k-point, from different sites, remade bonds, random moves and net spins, and from the lowest neutral shapes among 120 relaxations in a learned potential. The search had no starts from the learned potential PET-MAD. In 3,051 other cases its starts gave a neutral form over 0.1 eV (4% of a typical gap) below the other first starts' in 1.0%, and such a form of another defect in 2.4%. That test covered only neutral states. r²SCAN+rVV10 relaxed the lowest few at each charge in the main cell of 108 sites at Γ, and HSE06, which has no dispersion here, relaxed the lowest few of those, and each charge's shape at the next. r²SCAN+rVV10 also tried HSE06's lowest. rev-vdW-DF2 relaxed only r²SCAN+rVV10's lowest, or failing that HSE06's. Each of these three functionals has its own lattice, which is strained and held. Forces were brought under 0.025 eV/Å. The charges from −2 to +2 were tried. The screened hybrid is a single point on HSE06's structure. It is r²SCAN with a share of exact exchange that follows the sheet's calculated screening, from 6% at short range to 100% at long range. Spin–orbit coupling is only in the values that name it, which are single points with any moment along the normal. Each listed charge's lowest state in the main cell was tested by our DFT code's search for lower electronic states. A charged cell is corrected to a lone defect by our own form of the dielectric-slab correction (after Komsa and others, Phys. Rev. X 4, 031044), with r²SCAN+rVV10's static polarisabilities and the far atoms' potentials.", "lab_check_and_known_error": "This kind missed its lab check for levels, sites and ionisation energies, and passed it for the type of doping. The levels were measured by tunnelling in Mo and W dichalcogenides on substrates, while these sheets are free, and are themselves uncertain by 0.1 to 0.35 eV. With spin–orbit shifts added, HSE06's one-electron levels missed 21 measured depths by 0.30 eV on average (14% of the gap, against a mark of 10%), mostly by being shallower, and ordered 87% of clearly different pairs rightly. Its charge transition levels missed 12 by 0.29 eV (15%), the screened hybrid's by 0.27 (14%), and both ordered only 55% rightly. HSE06 had the measured type of doping in 24 of 26 cases, and the site, shape or spin in 10 of 14, some of them measured on thicker crystals, and two hosts' ionisation energies missed by 3% on average. Before doubtful measurements were set aside those were 25 of 29, 10 of 15 and, for three hosts, 6%. No formation energy was checked against a measurement. In r²SCAN+rVV10, and mostly in Mo and W dichalcogenides, a cell about twice as large moved formation energies and levels by 0.02 eV on average (under 1% of the mean energy or gap), though a shallow carrier's can move by 0.2. In that functional VASP repeated 49 formation energies to 0.02 eV on average (0.7% of their mean size), and 99 levels to under 0.01 eV (0.3% of the gap). In 59 cases from across this kind, a search with three times the starts found an HSE06 state that was over 0.1 eV lower (4% of a typical gap) at 10 of 195 charges, by up to 0.85 eV, though at none in a Mo or W dichalcogenide.", "definitions": "A defect counts as named while its guests stay near their sites and no other atom leaves its own by most of a bond. Other defects of the same atoms, such as swaps, weren't searched in full. Charge transition levels are thermodynamic, between the lowest shapes and spins found at each charge, and include the weakly screened energy of charging a sheet in vacuum. Of the band gaps, only the screened hybrid's and G₀W₀'s have that energy too, so a level just beyond another method's edge (a negative depth) can be inside a free sheet's gap. The screened hybrid's depths can be a few tenths of an eV too large, as its gap is mostly wider than G₀W₀'s and lacks spin–orbit coupling. A substrate or a dielectric would narrow the gap, and make donors and acceptors shallower. A carrier spreads over the cell if its mean weight on the outer half of the atoms is over 60% of that on all. A charge that is only such a carrier isn't counted, and a method that doesn't hold a charge has no value for its levels. A defect that is positive at mid-gap acts as a donor, and one that is negative as an acceptor, while a neutral one may still be a deep trap. There two charges are given where a level lies within 0.1 eV, and a neutral defect's spread carrier counts as given up. The screening length is 2π times the in-plane polarisability. One-electron levels are Kohn–Sham eigenvalues above that method's valence band, aligned by the far atoms with no charge correction. They're among the ten bands on either side of the last filled one, less those that spread over the cell. Without spin or spin–orbit coupling each holds two electrons. HSE06's solid reservoirs have r²SCAN+rVV10's cells, which are scaled to its own minimum unless they hold layers, chains or molecules. In a limit that is rich in one of the host's elements, the monolayer sets the other's, and no further compound is considered. A method in which the monolayer is unstable against its elements has no such limits. Heights count from the bent sheet, and nearest atoms are in Å from the defect's middle, with z along the normal. Moments are Hirshfeld's. A small v is a vacancy.", "notes": ["At the charge +2, r²SCAN+rVV10 didn't hold a further hole at the defect.", "At the charge -1, r²SCAN+rVV10 didn't hold a further electron at the defect.", "At the charge -2, r²SCAN+rVV10 didn't hold a further electron at the defect."], "host_values": {"lattice_constants_Å": {"HSE06": [3.285], "r²SCAN+rVV10": [3.297], "rev-vdW-DF2": [3.3]}, "bonds_in_HSE06_Å": {"W–S": [2.43]}, "band_gap_eV": {"HSE06": 1.38, "screened hybrid": 1.91, "r²SCAN+rVV10": 1.02, "rev-vdW-DF2": 1.01, "r²SCAN+rVV10 with spin–orbit coupling": 0.99}, "valence_band_from_the_vacuum_eV": {"HSE06": -5.89, "screened hybrid": -6.17, "r²SCAN+rVV10": -5.69, "rev-vdW-DF2": -5.74, "r²SCAN+rVV10 with spin–orbit coupling": -5.67}, "static_screening_length_in_r²SCAN+rVV10_Å": 41.2, "formation_energy_eV_per_formula_unit": {"HSE06": -2.58, "r²SCAN+rVV10": -2.39, "rev-vdW-DF2": -2.34}}, "formation_energy_when_neutral_eV": {"caution": "Some of these results are doubtful; see the notes after them.", "from fcc Al": {"HSE06": 1.84, "r²SCAN+rVV10": 1.89, "rev-vdW-DF2": 1.53}, "notes_on_the_results": {"caution": ["A carrier spreads over the cell, so this value depends on the cell's size. In r²SCAN+rVV10 it moves by +0.34 eV from Γ to the zone's boundary."]}}, "energy_released_as_the_free_neutral_atom_joins_the_sheet_eV": {"HSE06": 1.59, "r²SCAN+rVV10": 1.85, "rev-vdW-DF2": 1.82}, "charge_with_the_Fermi_level_at_mid_gap": {"HSE06": "+1", "screened hybrid": "+1", "r²SCAN+rVV10": "+1", "rev-vdW-DF2": "+1"}, "charges_stable_within_the_gap": {"HSE06": [1, 0], "screened hybrid": [1, 0]}, "charge_transition_levels": [{"transition": "(+1/0)", "caution": "Some of these results are doubtful; see the notes after them.", "from_the_vacuum_eV": {"HSE06": -5.0, "screened hybrid": -5.03, "r²SCAN+rVV10": -5.1, "rev-vdW-DF2": -5.13, "r²SCAN+rVV10 with spin–orbit coupling": -5.11}, "above_the_valence_band_eV": {"HSE06": 0.89, "screened hybrid": 1.14, "r²SCAN+rVV10": 0.59, "rev-vdW-DF2": 0.61, "r²SCAN+rVV10 with spin–orbit coupling": 0.56}, "below_the_conduction_band_eV": {"HSE06": 0.49, "screened hybrid": 0.77, "r²SCAN+rVV10": 0.43, "rev-vdW-DF2": 0.4, "r²SCAN+rVV10 with spin–orbit coupling": 0.42}, "notes_on_the_results": {"caution": ["A carrier spreads over the cell, so this is a shallow, band-like level whose depth is mostly set by the cell's size, above all in the screened hybrid. In r²SCAN+rVV10 it moves by +0.33 eV from Γ to the zone's boundary."]}}], "agreement_of_the_methods": "HSE06, r²SCAN+rVV10 and rev-vdW-DF2 agree on the sign of the formation energy from the elements, and span 0.36 eV, or 19% of the largest. HSE06, screened hybrid, r²SCAN+rVV10 and rev-vdW-DF2 agree on its charge at mid-gap. From the vacuum, the 4 functionals' (+1/0) levels span 0.13 eV, or 9% of HSE06's gap.", "states": [{"charge": 1, "method": "HSE06", "net_spin_μB": 0, "structure": "One Al lies 1.90 Å beyond the sheet's outer plane of atoms, in line with a site of W along the normal, with 3 S at 2.70 Å and 1 W at 3.41 Å.", "Bader_charges_e": ["Al +0.93"], "one_electron_levels_in_the_gap_eV": {"HSE06": [], "r²SCAN+rVV10 with spin–orbit coupling": []}, "charge_correction_eV": 0.83, "nearest_atoms": ["Al 0.00 0.00 3.43", "S 0.00 1.92 1.53", "S 1.66 -0.96 1.54", "S -1.66 -0.96 1.54", "W 0.00 0.00 0.02"], "next_states_found": [{"higher_by_eV": {"HSE06": 0.23}, "net_spin_μB": 0, "structure": "One Al lies 2.00 Å beyond the sheet's outer plane of atoms, in a hollow, with 3 S at 2.76 Å."}]}, {"charge": 0, "method": "HSE06", "net_spin_μB": 1, "structure": "One Al lies 1.81 Å beyond the sheet's outer plane of atoms, in line with a site of W along the normal, with 3 S at 2.65 Å and 1 W at 3.32 Å.", "largest_moments_μB": ["W 0.13", "W 0.09", "W 0.09", "W 0.09", "W 0.08", "W 0.08", "W 0.08"], "Bader_charges_e": ["Al +0.93"], "electrons_spread_over_the_cell": 1, "one_electron_levels_in_the_gap_eV": {"HSE06": [], "r²SCAN+rVV10 with spin–orbit coupling": []}, "nearest_atoms": ["Al 0.00 0.00 3.35", "S 0.00 1.93 1.53", "S 1.67 -0.97 1.53", "S -1.67 -0.97 1.53", "W 0.00 0.00 0.03"], "next_states_found": [{"higher_by_eV": {"HSE06": 0.24}, "net_spin_μB": 1, "structure": "One Al lies 1.90 Å beyond the sheet's outer plane of atoms, in a hollow, with 3 S at 2.70 Å."}]}], "lowest_neutral_shapes_of_the_search": [{"method": "r²SCAN+rVV10, roughly, in the small cell", "above_the_lowest_eV": 0.0, "net_spin_μB": 1, "structure": "One Al lies 1.75 Å beyond the sheet's outer plane of atoms, in line with a site of W along the normal, with 3 S at 2.61 Å and 1 W at 3.26 Å."}, {"method": "r²SCAN+rVV10, roughly, in the small cell", "above_the_lowest_eV": 0.25, "net_spin_μB": 1, "structure": "One Al lies 1.83 Å beyond the sheet's outer plane of atoms, in a hollow, with 3 S at 2.65 Å."}], "run_times": ["r²SCAN+rVV10 single point in our DFT code (48 atoms): 14 s on 4 vCPUs (AMD EPYC).", "r²SCAN+rVV10 rough relaxations of the search, up to eight in turn, in our DFT code, 15 runs (49 atoms): 31 to 4,775 s each on 4 vCPUs (AMD EPYC, AMD EPYC 9755).", "relaxations with a learned potential, and not DFT (49 atoms): 2 s on one shared H100.", "r²SCAN+rVV10 single point in our DFT code, 4 runs (108 to 109 atoms): 31 to 140 s each on 16 vCPUs (AMD EPYC, AMD EPYC 9755, Intel Xeon).", "r²SCAN+rVV10 relaxation in our DFT code, 8 runs (109 atoms): 48 to 217 s each on 16 vCPUs (AMD EPYC 9755, Intel Xeon 6975P-C).", "HSE06 single point in our DFT code (108 atoms): 100 s on 16 vCPUs (AMD EPYC).", "HSE06 relaxation in our DFT code, 4 runs (109 atoms): 11 to 17 s each on one H100.", "HSE06 search for a lower electronic state in our DFT code, 2 runs (109 atoms): 40 to 53 s each on one H100.", "r²SCAN+rVV10 search for a lower electronic state in our DFT code, 2 runs (109 atoms): 385 to 418 s each on 16 vCPUs (AMD EPYC 9755, Intel Xeon 6975P-C).", "screened hybrid single point in our DFT code (108 atoms): 735 s on 16 vCPUs (AMD EPYC).", "screened hybrid single point with a search for a lower electronic state in our DFT code, 2 runs (109 atoms): 30 to 104 s each on one H100.", "rev-vdW-DF2 single point in our DFT code (108 atoms): 43 s on 16 vCPUs (Intel Xeon).", "rev-vdW-DF2 relaxation with a search for a lower electronic state in our DFT code, 2 runs (109 atoms): 100 to 226 s each on 16 vCPUs (AMD EPYC 9755).", "r²SCAN+rVV10 spin–orbit single point in our DFT code (108 atoms): 14 s on one H100.", "r²SCAN+rVV10 spin–orbit single point with a search for a lower electronic state in our DFT code, 2 runs (109 atoms): 18 to 46 s each on one H100."]}